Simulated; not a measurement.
{"formula": "Ag2NiVS4", "space_group": "P-42m", "property": "band gap and magnetic moments under pressure", "method": {"name": "r²SCAN, from cells of slightly less and more volume with the shape and atoms relaxed, at 0 K", "program": "dft", "known_error": "In our tests of r²SCAN on nine mostly stiff crystals without moments, the gap's dE/d ln V was on average 1.0 eV from the measured one and its dE/dP 7 meV per GPa, though a soft crystal's error per GPa can be many times that, and those tests say nothing of a magnet's slopes."}, "notes": ["The remaining notes are on the crystal's structure and ground state.", "r²SCAN's large moments can open a gap in a chalcogenide or pnictide of Fe, Co or Ni that is really a metal, as FeSe is, though a real gap may also be over twice as wide.", "r²SCAN can choose the wrong magnetic order, or give one to a crystal that really has none."], "caution": "The crystal's structure or ground state is in some doubt; see the notes after the results.", "structure": {"cell": {"a": 5.912, "c": 5.423}, "sites": [["Ag", "2e", 0.5, 0, 0], ["Ni", "1b", 0.5, 0.5, 0.5], ["V", "1d", 0.5, 0.5, 0], ["S", "4n", 0.2902, 0.2902, 0.2521]], "relaxed_in": "r²SCAN", "starting_structure": "a calculated one from the Open Quantum Materials Database"}, "values": {"gap_slope_with_pressure_meV_per_GPa": -58.2, "gap_slope_with_log_volume_eV": 1.81, "least_direct_gap_slope_with_log_volume_eV": 1.64, "log_moment_slope_with_log_volume": 0.62, "hydrostatic_bulk_modulus_GPa": 31.1}, "ground_state": {"method": "r²SCAN", "program": "dft", "energy_above_hull_meV_per_atom": 26, "band_gap_eV": 0.17, "magnetic_order": "antiferromagnetic"}, "notes_on_the_results": {"notes": ["With 1% less and more volume (steps of 0.01 in ln V), and the shape and atoms relaxed, in the same magnetic order, the pressure changes by +0.31 and −0.31 GPa, which is a bulk modulus of 31.1 GPa. Each 1% of volume changes a by 0.39% and c by 0.23%.", "The r²SCAN gap changes by −18 meV when squeezed and by +18 meV when stretched, so dE/d ln V is 1.81 eV and dE/dP is −58.2 meV per GPa.", "The least direct gap changes by −16 meV when squeezed and by +17 meV when stretched, so its dE/d ln V is 1.64 eV and its dE/dP is −52.6 meV per GPa.", "The integral of the spin density's size, which is 0.19 μB per atom, changes by −0.59% when squeezed and by +0.66% when stretched, so d ln m/d ln V is 0.62.", "The remaining notes are on the crystal's structure and ground state.", "In its magnetic order, a distortion shifts atoms by up to 0.05 Å, which is averaged out in the structure that is given."]}, "run_times": {"this_property": ["r²SCAN relaxation in a fixed cell, 5 runs (32 atoms, 64 k-points, spin-polarised): from 55 s (1 step) to 2.3 min (5 steps) on 16 vCPUs (AMD EPYC), summing to 7.2 min.", "r²SCAN single point with band energies, 3 runs (32 atoms, 64 k-points, bands at 43 k-points, spin-polarised): 1.9 to 2.8 min each on 16 vCPUs (AMD EPYC), summing to 6.7 min.", "Together these used 3.7 vCPU-hours."]}}